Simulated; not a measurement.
{"formula": "Sr3MoO6", "space_group": "P2_1/c", "property": "orbital make-up of the electronic states", "method": {"name": "r²SCAN, with Löwdin's projections of the states", "program": "our DFT code", "known_error": "In our tests on 61 crystals, our DFT code and VASP agreed within 0.05 eV on a centre and 1 point on a share nine times in ten, but another choice of orbitals often changes a share by 10 to 60% of itself, and typically moves a centre by 0.1 eV, or by 0.3 for an early metal's d and 0.7 for a metal's p."}, "notes": ["Our DFT code projects the states on free atoms' orbitals, made orthogonal by Löwdin's method, and our own script averages over energy, so counts and shares are approximate.", "A shell's centre is the mean energy of the middle 80% of its filled states, over all its element's atoms, and its marks are the means around their 10% and 90% points. Its count includes its share of the bonds, so a formally empty shell has one too.", "What a shell has below the lowest energy that is counted, as in the 2s bands of N, O and F, is left out, so its count can be short.", "Energies are from the valence-band top, and states are counted down to −12 eV. A shell may have gaps between its marks, so its centre is a mean and needn't be a level. Weight in a distant band can pull a mark far out, and the centre too.", "The shares of the highest filled and the lowest empty state are means over any states that are degenerate with them. Those within 0.3 eV can differ, since a flatter band nearby can outweigh that state.", "The rest of the states lies in shells that aren't named, such as most elements' outer s, or in no orbital, as between the atoms. Most metals' empty p shells aren't projected on, so their neighbours' counts and shares take in part of that weight.", "The empty d shell of Sr is projected on for the shares, and not for the counts.", "The d shell of Sr is wide enough to take in part of the neighbours' states, so its weight in the filled states can be too high.", "The remaining notes are on the crystal's structure and ground state.", "The gap in r²SCAN is typically 20 to 30% too narrow, by our tests."], "structure": {"cell": {"a": 5.81, "b": 6.068, "c": 10.153, "beta": 124.81}, "sites": [["Sr", "2a", 0, 0, 0], ["Sr", "4e", 0.2601, 0.0533, 0.7455], ["Mo", "2d", 0.5, 0, 0.5], ["O", "4e", 0.1804, 0.0461, 0.2828], ["O", "4e", 0.2761, 0.673, 0.0453], ["O", "4e", 0.3985, 0.237, 0.0645]], "relaxed_in": "r²SCAN", "starting_structure": "a calculated one from the Alexandria database"}, "values": {"filled_shells": {"Mo 4d": {"electrons_per_atom": 3.3, "centre_eV": -3.82, "lower_mark_eV": -4.2, "upper_mark_eV": -3.5}, "O 2p": {"electrons_per_atom": 5.1, "centre_eV": -1.65, "lower_mark_eV": -3.9, "upper_mark_eV": -0.3}}, "shares_within_0.3_eV_of_the_valence_band_top_percent": {"O 2p": 95, "Sr 4d": 3, "the rest": 2}, "shares_within_0.3_eV_of_the_conduction_band_bottom_percent": {"Mo 4d": 62, "O 2p": 22, "Sr 4d": 13, "the rest": 4}, "shares_of_the_highest_filled_state_percent": {"O 2p": 96, "Sr 4d": 1, "the rest": 2}, "shares_of_the_lowest_empty_state_percent": {"Mo 4d": 63, "Sr 4d": 16, "O 2p": 16, "the rest": 4}}, "ground_state": {"method": "r²SCAN", "program": "our DFT code", "energy_above_hull_meV_per_atom": 13, "magnetic_order": "none"}, "notes_on_the_results": {"notes": ["The remaining notes are on the crystal's structure and ground state.", "The crystal lies 13 meV per atom above another structure of this formula, one built by analogy with a form of Sr₃WO₆, in space group P1."]}, "run_times": {"this_property": ["Our DFT code, r²SCAN single point with density of states, 2 runs (20 atoms, 60 k-points, 630-point k-mesh for the density of states): 20 to 21 s each on 16 vCPUs (AMD EPYC).", "Of these, the runs added for the analysis of the shells used 5.6 vCPU-minutes.", "Of these, the runs added for the analysis of the band edges used 5.3 vCPU-minutes."]}}